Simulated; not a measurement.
{"material": "amorphous Hf₀.₆Ta₀.₄O₂.₂ on 4H-SiC", "family": "amorphous insulators on GaN and silicon carbide", "design": {"channel": "4H-SiC", "host": "Hf", "guest": "Ta", "share": 0.4, "nitrogen": 0}, "what": "one periodic stack of amorphous Hf₀.₆Ta₀.₄O₂.₂ and 4H-SiC(0001), with two interfaces", "formula": "Hf18Ta12C120H24O78Si120", "method": "Quenched from the melt with the learned potential PET-MAD, and partly relaxed in r²SCAN with the channel's inner planes held. The barriers use this stack's line-up, HSE06 edges for the channel, and dielectric-dependent PBE0 edges for the vibrating glass. The channel is two mirrored halves, whose backs are capped with hydrogen and face each other across a gap.", "check_against_measurements": {"summary": "Barriers for holes were compared with 18 photoemission values from three groups, mostly of simple oxides on GaN. A change of insulator within one group's values was 0.63 eV off, against 1.03 eV for predicting no change, but among the metal oxides alone it was hardly better than predicting no change. Barriers for electrons failed the same check (1.6 eV off, no better than no change), and oxynitrides, the interface's own dipole and the other properties are unchecked.", "properties": {"barrier for holes": {"bar": "missed, with an error in a change of 0.63 eV, where 0.5 was allowed and predicting no change gives 1.03", "least_change_taken_as_resolved": "0.65 eV"}}, "failed": {"barrier for electrons": "an error in a change of 1.63 eV, against a bar of 0.50 and 1.60 for predicting no change"}}, "known_limit": "Against 12 measured cases on GaN and SiC, ten of this method's conduction edges were within about 0.8 eV, as often high as low. MgO's was about 3 eV too low, and that of an oxide of Al and Ti 1.5 eV too high. So a change in the barrier for electrons between insulators was no better than predicting none.", "caveats": ["By our own rule, a cell is partly crystallised if its cations' strongest Bragg peak is over half a perfect crystal's. Glassy ones have 0.15 to 0.4 of it, and some lie between.", "The hybrid's gaps of these glasses can miss those of real films by about 2 eV either way. Silica's is 9.9 eV against a measured 8.9 (Afanas'ev and Stesmans, 2000), and MgO's barriers on GaN are 2.3 eV for holes and 0.1 for electrons, against a measured 1.2 and 2.8 (Supardan and colleagues, 2019)."], "against_photoemission": "This very pair wasn't compared. In the check's HfO₂ on 4H-SiC, the insulator's conduction edge over the channel's valence edge is 0.23 eV above one group's measured value, and the barrier for holes is 0.57 eV above one group's measured value. This design may miss by another amount.", "quench_ps": 13.8, "partly_crystallised": false, "strongest_bragg_peak_of_the_cations": 0.279, "barriers_ev": {"electrons": 0.533, "holes": 2.24}, "r2scan_gap_at_one_k_point_ev": 2.485, "largest_force_left_ev_angstrom": 0.134, "structure_from_learned_potential": {"lattice_angstrom": [[9.228, 5.328, 0.0], [-9.228, 5.328, 0.0], [0.0, 0.0, 45.563]], "sites_fractional": [["Si", 0.0107, 0.5004, 0.606], ["Si", 0.1671, 0.8367, 0.6012], ["Si", 0.9965, 0.0003, 0.6012], ["Si", 0.1667, 0.3335, 0.6], ["Si", 0.3366, 0.6691, 0.6008], ["Si", 0.3317, 0.1678, 0.6011], ["Si", 0.499, 0.5011, 0.6005], ["Si", 0.6651, 0.8374, 0.6006], ["Si", 0.4975, 0.0014, 0.6012], ["Si", 0.6631, 0.3374, 0.6023], ["Si", 0.8325, 0.6726, 0.6027], ["Si", 0.8296, 0.1707, 0.6025], ["C", 0.1675, 0.6682, 0.5888], ["C", 0.333, 0.0022, 0.5872], ["C", 0.1647, 0.1654, 0.5875], ["C", 0.3333, 0.5016, 0.5868], ["C", 0.5001, 0.8372, 0.5871], ["C", 0.4981, 0.3346, 0.587], ["C", 0.6656, 0.6694, 0.5875], ["C", 0.8318, 0.0039, 0.5877], ["C", 0.6633, 0.1697, 0.5879], ["C", 0.838, 0.5036, 0.5914], ["C", 0.9994, 0.8348, 0.5877], ["C", 0.9988, 0.3341, 0.5882], ["Si", 0.166, 0.6662, 0.5469], ["Si", 0.3335, 0.0005, 0.5461], ["Si", 0.1662, 0.1661, 0.5462], ["Si", 0.3334, 0.5003, 0.5459], ["Si", 0.5001, 0.8341, 0.546], ["Si", 0.4997, 0.3333, 0.546], ["Si", 0.6666, 0.6671, 0.5462], ["Si", 0.8331, 0.001, 0.5463], ["Si", 0.6659, 0.1672, 0.5465], ["Si", 0.835, 0.5007, 0.5478], ["Si", 0.9997, 0.8333, 0.5464], ["Si", 0.9993, 0.3338, 0.5467], ["C", 0.1667, 0.5, 0.5325], ["C", 0.3333, 0.8333, 0.5325], ["C", 0.1667, 1.0, 0.5325], ["C", 0.3333, 0.3333, 0.5325], ["C", 0.5, 0.6667, 0.5325], ["C", 0.5, 0.1667, 0.5325], ["C", 0.6667, 0.5, 0.5325], ["C", 0.8333, 0.8333, 0.5325], ["C", 0.6667, 1.0, 0.5325], ["C", 0.8333, 0.3333, 0.5325], ["C", 0.0, 0.6667, 0.5325], ["C", 0.0, 0.1667, 0.5325], ["Si", 0.1667, 0.5, 0.4909], ["Si", 0.3333, 0.8333, 0.4909], ["Si", 0.1667, 1.0, 0.4909], ["Si", 0.3333, 0.3333, 0.4909], ["Si", 0.5, 0.6667, 0.4909], ["Si", 0.5, 0.1667, 0.4909], ["Si", 0.6667, 0.5, 0.4909], ["Si", 0.8333, 0.8333, 0.4909], ["Si", 0.6667, 1.0, 0.4909], ["Si", 0.8333, 0.3333, 0.4909], ["Si", 0.0, 0.6667, 0.4909], ["Si", 0.0, 0.1667, 0.4909], ["C", 0.1667, 0.6667, 0.4771], ["C", 0.3333, 0.0, 0.4771], ["C", 0.1667, 0.1667, 0.4771], ["C", 0.3333, 0.5, 0.4771], ["C", 0.5, 0.8333, 0.4771], ["C", 0.5, 0.3333, 0.4771], ["C", 0.6667, 0.6667, 0.4771], ["C", 0.8333, 0.0, 0.4771], ["C", 0.6667, 0.1667, 0.4771], ["C", 0.8333, 0.5, 0.4771], ["C", 0.0, 0.8333, 0.4771], ["C", 0.0, 0.3333, 0.4771], ["Si", 0.1667, 0.6667, 0.4357], ["Si", 0.3333, 0.0, 0.4357], ["Si", 0.1667, 0.1667, 0.4357], ["Si", 0.3333, 0.5, 0.4357], ["Si", 0.5, 0.8333, 0.4357], ["Si", 0.5, 0.3333, 0.4357], ["Si", 0.6667, 0.6667, 0.4357], ["Si", 0.8333, 0.0, 0.4357], ["Si", 0.6667, 0.1667, 0.4357], ["Si", 0.8333, 0.5, 0.4357], ["Si", 0.0, 0.8333, 0.4357], ["Si", 0.0, 0.3333, 0.4357], ["C", 1.0, 0.5, 0.422], ["C", 0.1667, 0.8333, 0.422], ["C", 0.0, 0.0, 0.422], ["C", 0.1667, 0.3333, 0.422], ["C", 0.3333, 0.6667, 0.422], ["C", 0.3333, 0.1667, 0.422], ["C", 0.5, 0.5, 0.422], ["C", 0.6667, 0.8333, 0.422], ["C", 0.5, 1.0, 0.422], ["C", 0.6667, 0.3333, 0.422], ["C", 0.8333, 0.6667, 0.422], ["C", 0.8333, 0.1667, 0.422], ["Si", 1.0, 0.5, 0.3804], ["Si", 0.1667, 0.8333, 0.3804], ["Si", 0.0, 0.0, 0.3804], ["Si", 0.1667, 0.3333, 0.3804], ["Si", 0.3333, 0.6667, 0.3804], ["Si", 0.3333, 0.1667, 0.3804], ["Si", 0.5, 0.5, 0.3804], ["Si", 0.6667, 0.8333, 0.3804], ["Si", 0.5, 1.0, 0.3804], ["Si", 0.6667, 0.3333, 0.3804], ["Si", 0.8333, 0.6667, 0.3804], ["Si", 0.8333, 0.1667, 0.3804], ["C", 0.1667, 0.6667, 0.3666], ["C", 0.3333, 0.0, 0.3666], ["C", 0.1667, 0.1667, 0.3666], ["C", 0.3333, 0.5, 0.3666], ["C", 0.5, 0.8333, 0.3666], ["C", 0.5, 0.3333, 0.3666], ["C", 0.6667, 0.6667, 0.3666], ["C", 0.8333, 0.0, 0.3666], ["C", 0.6667, 0.1667, 0.3666], ["C", 0.8333, 0.5, 0.3666], ["C", 0.0, 0.8333, 0.3666], ["C", 0.0, 0.3333, 0.3666], ["H", 0.1667, 0.6667, 0.3431], ["H", 0.3333, 0.0, 0.3431], ["H", 0.1667, 0.1667, 0.3431], ["H", 0.3333, 0.5, 0.3431], ["H", 0.5, 0.8333, 0.3431], ["H", 0.5, 0.3333, 0.3431], ["H", 0.6667, 0.6667, 0.3431], ["H", 0.8333, 0.0, 0.3431], ["H", 0.6667, 0.1667, 0.3431], ["H", 0.8333, 0.5, 0.3431], ["H", 0.0, 0.8333, 0.3431], ["H", 0.0, 0.3333, 0.3431], ["Si", 0.998, 0.501, 0.0019], ["Si", 0.1647, 0.8319, 0.0011], ["Si", 0.0019, 0.0022, 0.0003], ["Si", 0.1631, 0.3317, 0.0003], ["Si", 0.3296, 0.6661, 0.0027], ["Si", 0.3286, 0.1704, 0.9985], ["Si", 0.497, 0.5092, 0.9966], ["Si", 0.6636, 0.836, 0.999], ["Si", 0.4976, 0.003, 0.0004], ["Si", 0.6649, 0.3377, 0.0011], ["Si", 0.8337, 0.6716, 0.9998], ["Si", 0.8275, 0.1679, 0.9999], ["C", 0.1647, 0.6674, 0.0154], ["C", 0.3309, 0.0027, 0.0129], ["C", 0.1647, 0.1676, 0.0146], ["C", 0.3305, 0.4992, 0.0138], ["C", 0.4981, 0.836, 0.014], ["C", 0.4972, 0.3392, 0.0116], ["C", 0.6648, 0.6695, 0.0126], ["C", 0.8322, 0.0017, 0.0124], ["C", 0.663, 0.1692, 0.0146], ["C", 0.8313, 0.503, 0.0139], ["C", 0.0002, 0.8356, 0.0144], ["C", 0.9964, 0.3324, 0.0137], ["Si", 0.1663, 0.6669, 0.0561], ["Si", 0.333, 0.0009, 0.0549], ["Si", 0.1665, 0.1667, 0.0554], ["Si", 0.3333, 0.4993, 0.0552], ["Si", 0.5001, 0.8341, 0.0554], ["Si", 0.4992, 0.3349, 0.0543], ["Si", 0.6659, 0.6668, 0.0545], ["Si", 0.8332, 0.0001, 0.0547], ["Si", 0.666, 0.167, 0.0556], ["Si", 0.8328, 0.5006, 0.0554], ["Si", 0.0001, 0.8339, 0.0555], ["Si", 0.9994, 0.3327, 0.0553], ["C", 0.1667, 0.5, 0.069], ["C", 0.3333, 0.8333, 0.069], ["C", 0.1667, 1.0, 0.069], ["C", 0.3333, 0.3333, 0.069], ["C", 0.5, 0.6667, 0.069], ["C", 0.5, 0.1667, 0.069], ["C", 0.6667, 0.5, 0.069], ["C", 0.8333, 0.8333, 0.069], ["C", 0.6667, 1.0, 0.069], ["C", 0.8333, 0.3333, 0.069], ["C", 0.0, 0.6667, 0.069], ["C", 0.0, 0.1667, 0.069], ["Si", 0.1667, 0.5, 0.1105], ["Si", 0.3333, 0.8333, 0.1105], ["Si", 0.1667, 1.0, 0.1105], ["Si", 0.3333, 0.3333, 0.1105], ["Si", 0.5, 0.6667, 0.1105], ["Si", 0.5, 0.1667, 0.1105], ["Si", 0.6667, 0.5, 0.1105], ["Si", 0.8333, 0.8333, 0.1105], ["Si", 0.6667, 1.0, 0.1105], ["Si", 0.8333, 0.3333, 0.1105], ["Si", 0.0, 0.6667, 0.1105], ["Si", 0.0, 0.1667, 0.1105], ["C", 0.1667, 0.6667, 0.1244], ["C", 0.3333, 0.0, 0.1244], ["C", 0.1667, 0.1667, 0.1244], ["C", 0.3333, 0.5, 0.1244], ["C", 0.5, 0.8333, 0.1244], ["C", 0.5, 0.3333, 0.1244], ["C", 0.6667, 0.6667, 0.1244], ["C", 0.8333, 0.0, 0.1244], ["C", 0.6667, 0.1667, 0.1244], ["C", 0.8333, 0.5, 0.1244], ["C", 0.0, 0.8333, 0.1244], ["C", 0.0, 0.3333, 0.1244], ["Si", 0.1667, 0.6667, 0.1658], ["Si", 0.3333, 0.0, 0.1658], ["Si", 0.1667, 0.1667, 0.1658], ["Si", 0.3333, 0.5, 0.1658], ["Si", 0.5, 0.8333, 0.1658], ["Si", 0.5, 0.3333, 0.1658], ["Si", 0.6667, 0.6667, 0.1658], ["Si", 0.8333, 0.0, 0.1658], ["Si", 0.6667, 0.1667, 0.1658], ["Si", 0.8333, 0.5, 0.1658], ["Si", 0.0, 0.8333, 0.1658], ["Si", 0.0, 0.3333, 0.1658], ["C", 1.0, 0.5, 0.1795], ["C", 0.1667, 0.8333, 0.1795], ["C", 0.0, 0.0, 0.1795], ["C", 0.1667, 0.3333, 0.1795], ["C", 0.3333, 0.6667, 0.1795], ["C", 0.3333, 0.1667, 0.1795], ["C", 0.5, 0.5, 0.1795], ["C", 0.6667, 0.8333, 0.1795], ["C", 0.5, 1.0, 0.1795], ["C", 0.6667, 0.3333, 0.1795], ["C", 0.8333, 0.6667, 0.1795], ["C", 0.8333, 0.1667, 0.1795], ["Si", 1.0, 0.5, 0.221], ["Si", 0.1667, 0.8333, 0.221], ["Si", 0.0, 0.0, 0.221], ["Si", 0.1667, 0.3333, 0.221], ["Si", 0.3333, 0.6667, 0.221], ["Si", 0.3333, 0.1667, 0.221], ["Si", 0.5, 0.5, 0.221], ["Si", 0.6667, 0.8333, 0.221], ["Si", 0.5, 1.0, 0.221], ["Si", 0.6667, 0.3333, 0.221], ["Si", 0.8333, 0.6667, 0.221], ["Si", 0.8333, 0.1667, 0.221], ["C", 0.1667, 0.6667, 0.2349], ["C", 0.3333, 0.0, 0.2349], ["C", 0.1667, 0.1667, 0.2349], ["C", 0.3333, 0.5, 0.2349], ["C", 0.5, 0.8333, 0.2349], ["C", 0.5, 0.3333, 0.2349], ["C", 0.6667, 0.6667, 0.2349], ["C", 0.8333, 0.0, 0.2349], ["C", 0.6667, 0.1667, 0.2349], ["C", 0.8333, 0.5, 0.2349], ["C", 0.0, 0.8333, 0.2349], ["C", 0.0, 0.3333, 0.2349], ["H", 0.1667, 0.6667, 0.2584], ["H", 0.3333, 0.0, 0.2584], ["H", 0.1667, 0.1667, 0.2584], ["H", 0.3333, 0.5, 0.2584], ["H", 0.5, 0.8333, 0.2584], ["H", 0.5, 0.3333, 0.2584], ["H", 0.6667, 0.6667, 0.2584], ["H", 0.8333, 0.0, 0.2584], ["H", 0.6667, 0.1667, 0.2584], ["H", 0.8333, 0.5, 0.2584], ["H", 0.0, 0.8333, 0.2584], ["H", 0.0, 0.3333, 0.2584], ["O", 0.0193, 0.002, 0.9639], ["O", 0.995, 0.1354, 0.914], ["Hf", 0.4175, 0.824, 0.8778], ["O", 0.6021, 0.4838, 0.6958], ["O", 0.8865, 0.9647, 0.8608], ["O", 0.0344, 0.7965, 0.8559], ["O", 0.5071, 0.0195, 0.9637], ["O", 0.6096, 0.8937, 0.9044], ["Ta", 0.6519, 0.1793, 0.9421], ["O", 0.8246, 0.7007, 0.6378], ["O", 0.8562, 0.4014, 0.7624], ["O", 0.5466, 0.1905, 0.9066], ["O", 0.8565, 0.1381, 0.748], ["Ta", 0.1748, 0.447, 0.6683], ["O", 0.7347, 0.5569, 0.8057], ["O", 0.8567, 0.7502, 0.6939], ["O", 0.33, 0.8978, 0.8025], ["O", 0.3118, 0.1744, 0.9631], ["O", 0.0312, 0.958, 0.7496], ["O", 0.5109, 0.8254, 0.842], ["O", 0.323, 0.6636, 0.9666], ["O", 0.0576, 0.6834, 0.8063], ["O", 0.6691, 0.3336, 0.9642], ["Ta", 0.4697, 0.3638, 0.6684], ["Hf", 0.8077, 0.0517, 0.8912], ["O", 0.3105, 0.3664, 0.6817], ["O", 0.642, 0.1086, 0.7942], ["O", 0.2112, 0.65, 0.8598], ["O", 0.6437, 0.8352, 0.9633], ["O", 0.6516, 0.0142, 0.6885], ["Ta", 0.1953, 0.4805, 0.8795], ["O", 0.5572, 0.3188, 0.8568], ["O", 0.7366, 0.1282, 0.8582], ["Hf", 0.4874, 0.7025, 0.9368], ["O", 0.355, 0.8825, 0.6872], ["O", 0.332, 0.1646, 0.6373], ["O", 0.8166, 0.6506, 0.7434], ["O", 0.8094, 0.1781, 0.6378], ["O", 0.9745, 0.9861, 0.6369], ["Hf", 0.2285, 0.7142, 0.7781], ["O", 0.9577, 0.1656, 0.801], ["O", 0.456, 0.4978, 0.82], ["O", 0.0882, 0.7092, 0.7482], ["O", 0.3047, 0.2924, 0.906], ["Ta", 0.8501, 0.1504, 0.7063], ["O", 0.2618, 0.1335, 0.8466], ["Ta", 0.1671, 0.1867, 0.9354], ["O", 0.7863, 0.2834, 0.697], ["Ta", 0.6131, 0.5008, 0.8379], ["O", 0.663, 0.8449, 0.6372], ["O", 0.8437, 0.802, 0.9092], ["O", 0.1574, 0.3132, 0.9646], ["O", 0.1842, 0.5155, 0.7863], ["O", 0.6189, 0.7437, 0.6871], ["O", 0.5014, 0.4918, 0.6361], ["Hf", 0.5608, 0.9007, 0.803], ["O", 0.852, 0.6903, 0.9645], ["O", 0.3537, 0.6711, 0.6362], ["O", 0.2602, 0.2971, 0.7854], ["O", 0.3382, 0.7731, 0.9207], ["Hf", 0.744, 0.3013, 0.8722], ["O", 0.0709, 0.988, 0.8071], ["O", 0.4901, 0.5413, 0.9611], ["O", 0.4303, 0.7405, 0.7752], ["O", 0.1784, 0.0167, 0.9146], ["O", 0.051, 0.4963, 0.6413], ["Hf", 0.0239, 0.8242, 0.722], ["O", 0.9752, 0.4247, 0.8745], ["Hf", 0.3703, 0.5098, 0.7812], ["O", 0.0384, 0.3151, 0.6946], ["O", 0.1558, 0.9685, 0.6926], ["Hf", 0.8855, 0.5816, 0.7755], ["Hf", 0.8387, 0.2589, 0.7917], ["O", 0.1751, 0.336, 0.6352], ["Ta", 0.1506, 0.6384, 0.9385], ["O", 0.7323, 0.8416, 0.7412], ["Hf", 0.9947, 0.5816, 0.8471], ["Hf", 0.3531, 0.1451, 0.887], ["Ta", 0.8542, 0.7825, 0.8697], ["Hf", 0.4735, 0.7999, 0.6701], ["O", 0.6577, 0.6727, 0.8586], ["O", 0.8074, 0.5518, 0.8655], ["O", 0.3057, 0.6137, 0.6891], ["Ta", 0.6585, 0.6619, 0.7221], ["O", 0.802, 0.1667, 0.9643], ["O", 0.4906, 0.9956, 0.6382], ["O", 0.792, 0.225, 0.9105], ["O", 0.3404, 0.959, 0.8673], ["O", 0.1433, 0.475, 0.9196], ["Hf", 0.2005, 0.9348, 0.8288], ["Ta", 0.8215, 0.8508, 0.6624], ["O", 0.8949, 0.0152, 0.689], ["O", 0.0405, 0.6878, 0.9147], ["Hf", 0.0055, 0.8327, 0.9378], ["O", 0.6431, 0.3335, 0.6382], ["O", 0.18, 0.8575, 0.6368], ["Ta", 0.2976, 0.9945, 0.6664], ["O", 0.8542, 0.3946, 0.8247], ["O", 0.3942, 0.606, 0.8907], ["O", 0.7293, 0.8759, 0.7994], ["O", 0.0109, 0.512, 0.9665], ["Hf", 0.1444, 0.1987, 0.8191], ["O", 0.1674, 0.3372, 0.8531], ["Hf", 0.8835, 0.9828, 0.7709], ["O", 0.4979, 0.5499, 0.7464], ["O", 0.4677, 0.18, 0.6818], ["O", 0.1571, 0.8121, 0.9648], ["Hf", 0.6565, 0.1818, 0.6642]]}, "structure_after_r2scan": {"lattice_angstrom": [[9.228, 5.328, 0.0], [-9.228, 5.328, 0.0], [0.0, 0.0, 45.563]], "sites_fractional": [["Si", 0.0115, 0.4987, 0.6058], ["Si", 0.1676, 0.835, 0.6009], ["Si", 0.9969, 0.9982, 0.6008], ["Si", 0.1673, 0.3315, 0.5998], ["Si", 0.3373, 0.667, 0.6007], ["Si", 0.3321, 0.1655, 0.6008], ["Si", 0.4993, 0.4987, 0.6], ["Si", 0.6659, 0.8353, 0.6002], ["Si", 0.498, 0.9992, 0.6009], ["Si", 0.6635, 0.3348, 0.6019], ["Si", 0.8331, 0.67, 0.6021], ["Si", 0.8308, 0.1688, 0.6021], ["C", 0.1684, 0.667, 0.5889], ["C", 0.3335, 0.0003, 0.5871], ["C", 0.1652, 0.1637, 0.5875], ["C", 0.3336, 0.4998, 0.5867], ["C", 0.5007, 0.8351, 0.5871], ["C", 0.4986, 0.3325, 0.5868], ["C", 0.666, 0.6673, 0.5874], ["C", 0.8324, 0.0023, 0.5876], ["C", 0.6642, 0.1678, 0.5878], ["C", 0.8382, 0.5014, 0.5913], ["C", 0.0002, 0.833, 0.5875], ["C", 0.9998, 0.3326, 0.5881], ["Si", 0.1662, 0.666, 0.5468], ["Si", 0.3336, 0.0002, 0.546], ["Si", 0.1662, 0.1657, 0.5461], ["Si", 0.3334, 0.5, 0.5458], ["Si", 0.5002, 0.8338, 0.5459], ["Si", 0.4996, 0.3327, 0.5459], ["Si", 0.6665, 0.6668, 0.5461], ["Si", 0.8332, 0.0008, 0.5462], ["Si", 0.6659, 0.1668, 0.5464], ["Si", 0.8351, 0.5003, 0.5476], ["Si", 0.9999, 0.833, 0.5462], ["Si", 0.9995, 0.3335, 0.5467], ["C", 0.1667, 0.5, 0.5325], ["C", 0.3333, 0.8333, 0.5325], ["C", 0.1667, 1.0, 0.5325], ["C", 0.3333, 0.3333, 0.5325], ["C", 0.5, 0.6667, 0.5325], ["C", 0.5, 0.1667, 0.5325], ["C", 0.6667, 0.5, 0.5325], ["C", 0.8333, 0.8333, 0.5325], ["C", 0.6667, 1.0, 0.5325], ["C", 0.8333, 0.3333, 0.5325], ["C", 0.0, 0.6667, 0.5325], ["C", 0.0, 0.1667, 0.5325], ["Si", 0.1667, 0.5, 0.4909], ["Si", 0.3333, 0.8333, 0.4909], ["Si", 0.1667, 1.0, 0.4909], ["Si", 0.3333, 0.3333, 0.4909], ["Si", 0.5, 0.6667, 0.4909], ["Si", 0.5, 0.1667, 0.4909], ["Si", 0.6667, 0.5, 0.4909], ["Si", 0.8333, 0.8333, 0.4909], ["Si", 0.6667, 1.0, 0.4909], ["Si", 0.8333, 0.3333, 0.4909], ["Si", 0.0, 0.6667, 0.4909], ["Si", 0.0, 0.1667, 0.4909], ["C", 0.1667, 0.6667, 0.4771], ["C", 0.3333, 0.0, 0.4771], ["C", 0.1667, 0.1667, 0.4771], ["C", 0.3333, 0.5, 0.4771], ["C", 0.5, 0.8333, 0.4771], ["C", 0.5, 0.3333, 0.4771], ["C", 0.6667, 0.6667, 0.4771], ["C", 0.8333, 0.0, 0.4771], ["C", 0.6667, 0.1667, 0.4771], ["C", 0.8333, 0.5, 0.4771], ["C", 0.0, 0.8333, 0.4771], ["C", 0.0, 0.3333, 0.4771], ["Si", 0.1667, 0.6667, 0.4357], ["Si", 0.3333, 0.0, 0.4357], ["Si", 0.1667, 0.1667, 0.4357], ["Si", 0.3333, 0.5, 0.4357], ["Si", 0.5, 0.8333, 0.4357], ["Si", 0.5, 0.3333, 0.4357], ["Si", 0.6667, 0.6667, 0.4357], ["Si", 0.8333, 0.0, 0.4357], ["Si", 0.6667, 0.1667, 0.4357], ["Si", 0.8333, 0.5, 0.4357], ["Si", 0.0, 0.8333, 0.4357], ["Si", 0.0, 0.3333, 0.4357], ["C", 1.0, 0.5, 0.422], ["C", 0.1667, 0.8333, 0.422], ["C", 0.0, 0.0, 0.422], ["C", 0.1667, 0.3333, 0.422], ["C", 0.3333, 0.6667, 0.422], ["C", 0.3333, 0.1667, 0.422], ["C", 0.5, 0.5, 0.422], ["C", 0.6667, 0.8333, 0.422], ["C", 0.5, 1.0, 0.422], ["C", 0.6667, 0.3333, 0.422], ["C", 0.8333, 0.6667, 0.422], ["C", 0.8333, 0.1667, 0.422], ["Si", 1.0, 0.5, 0.3804], ["Si", 0.1667, 0.8333, 0.3804], ["Si", 0.0, 0.0, 0.3804], ["Si", 0.1667, 0.3333, 0.3804], ["Si", 0.3333, 0.6667, 0.3804], ["Si", 0.3333, 0.1667, 0.3804], ["Si", 0.5, 0.5, 0.3804], ["Si", 0.6667, 0.8333, 0.3804], ["Si", 0.5, 1.0, 0.3804], ["Si", 0.6667, 0.3333, 0.3804], ["Si", 0.8333, 0.6667, 0.3804], ["Si", 0.8333, 0.1667, 0.3804], ["C", 0.1667, 0.6667, 0.3666], ["C", 0.3333, 0.0, 0.3666], ["C", 0.1667, 0.1667, 0.3666], ["C", 0.3333, 0.5, 0.3666], ["C", 0.5, 0.8333, 0.3666], ["C", 0.5, 0.3333, 0.3666], ["C", 0.6667, 0.6667, 0.3666], ["C", 0.8333, 0.0, 0.3666], ["C", 0.6667, 0.1667, 0.3666], ["C", 0.8333, 0.5, 0.3666], ["C", 0.0, 0.8333, 0.3666], ["C", 0.0, 0.3333, 0.3666], ["H", 0.1667, 0.6667, 0.3431], ["H", 0.3333, 0.0, 0.3431], ["H", 0.1667, 0.1667, 0.3431], ["H", 0.3333, 0.5, 0.3431], ["H", 0.5, 0.8333, 0.3431], ["H", 0.5, 0.3333, 0.3431], ["H", 0.6667, 0.6667, 0.3431], ["H", 0.8333, 0.0, 0.3431], ["H", 0.6667, 0.1667, 0.3431], ["H", 0.8333, 0.5, 0.3431], ["H", 0.0, 0.8333, 0.3431], ["H", 0.0, 0.3333, 0.3431], ["Si", 0.0004, 0.4987, 0.0017], ["Si", 0.1671, 0.8288, 0.001], ["Si", 0.0039, 0.9992, 0.0002], ["Si", 0.1649, 0.3285, 0.0003], ["Si", 0.3313, 0.663, 0.0028], ["Si", 0.3309, 0.1673, 0.9987], ["Si", 0.499, 0.5047, 0.9973], ["Si", 0.6648, 0.8324, 0.9991], ["Si", 0.4998, 0.0002, 0.0004], ["Si", 0.6675, 0.3347, 0.0006], ["Si", 0.835, 0.6686, 0.9998], ["Si", 0.8308, 0.1658, 0.0003], ["C", 0.1666, 0.665, 0.0154], ["C", 0.333, 0.0001, 0.0127], ["C", 0.1664, 0.165, 0.0146], ["C", 0.3319, 0.4963, 0.014], ["C", 0.4995, 0.8336, 0.0139], ["C", 0.4998, 0.3359, 0.0117], ["C", 0.6666, 0.6669, 0.0129], ["C", 0.834, 0.9989, 0.0124], ["C", 0.6652, 0.1668, 0.0145], ["C", 0.8332, 0.5004, 0.0137], ["C", 0.002, 0.8329, 0.0142], ["C", 0.999, 0.3307, 0.0138], ["Si", 0.1665, 0.6665, 0.0561], ["Si", 0.3332, 0.0002, 0.0549], ["Si", 0.1667, 0.1662, 0.0554], ["Si", 0.3332, 0.4986, 0.0552], ["Si", 0.5002, 0.8337, 0.0554], ["Si", 0.4997, 0.3342, 0.0544], ["Si", 0.6663, 0.6664, 0.0546], ["Si", 0.8335, 0.9995, 0.0547], ["Si", 0.6662, 0.1666, 0.0555], ["Si", 0.833, 0.5001, 0.0553], ["Si", 0.0004, 0.8334, 0.0554], ["Si", 0.9998, 0.3325, 0.0553], ["C", 0.1667, 0.5, 0.069], ["C", 0.3333, 0.8333, 0.069], ["C", 0.1667, 1.0, 0.069], ["C", 0.3333, 0.3333, 0.069], ["C", 0.5, 0.6667, 0.069], ["C", 0.5, 0.1667, 0.069], ["C", 0.6667, 0.5, 0.069], ["C", 0.8333, 0.8333, 0.069], ["C", 0.6667, 1.0, 0.069], ["C", 0.8333, 0.3333, 0.069], ["C", 0.0, 0.6667, 0.069], ["C", 0.0, 0.1667, 0.069], ["Si", 0.1667, 0.5, 0.1105], ["Si", 0.3333, 0.8333, 0.1105], ["Si", 0.1667, 1.0, 0.1105], ["Si", 0.3333, 0.3333, 0.1105], ["Si", 0.5, 0.6667, 0.1105], ["Si", 0.5, 0.1667, 0.1105], ["Si", 0.6667, 0.5, 0.1105], ["Si", 0.8333, 0.8333, 0.1105], ["Si", 0.6667, 1.0, 0.1105], ["Si", 0.8333, 0.3333, 0.1105], ["Si", 0.0, 0.6667, 0.1105], ["Si", 0.0, 0.1667, 0.1105], ["C", 0.1667, 0.6667, 0.1244], ["C", 0.3333, 0.0, 0.1244], ["C", 0.1667, 0.1667, 0.1244], ["C", 0.3333, 0.5, 0.1244], ["C", 0.5, 0.8333, 0.1244], ["C", 0.5, 0.3333, 0.1244], ["C", 0.6667, 0.6667, 0.1244], ["C", 0.8333, 0.0, 0.1244], ["C", 0.6667, 0.1667, 0.1244], ["C", 0.8333, 0.5, 0.1244], ["C", 0.0, 0.8333, 0.1244], ["C", 0.0, 0.3333, 0.1244], ["Si", 0.1667, 0.6667, 0.1658], ["Si", 0.3333, 0.0, 0.1658], ["Si", 0.1667, 0.1667, 0.1658], ["Si", 0.3333, 0.5, 0.1658], ["Si", 0.5, 0.8333, 0.1658], ["Si", 0.5, 0.3333, 0.1658], ["Si", 0.6667, 0.6667, 0.1658], ["Si", 0.8333, 0.0, 0.1658], ["Si", 0.6667, 0.1667, 0.1658], ["Si", 0.8333, 0.5, 0.1658], ["Si", 0.0, 0.8333, 0.1658], ["Si", 0.0, 0.3333, 0.1658], ["C", 1.0, 0.5, 0.1795], ["C", 0.1667, 0.8333, 0.1795], ["C", 0.0, 0.0, 0.1795], ["C", 0.1667, 0.3333, 0.1795], ["C", 0.3333, 0.6667, 0.1795], ["C", 0.3333, 0.1667, 0.1795], ["C", 0.5, 0.5, 0.1795], ["C", 0.6667, 0.8333, 0.1795], ["C", 0.5, 1.0, 0.1795], ["C", 0.6667, 0.3333, 0.1795], ["C", 0.8333, 0.6667, 0.1795], ["C", 0.8333, 0.1667, 0.1795], ["Si", 1.0, 0.5, 0.221], ["Si", 0.1667, 0.8333, 0.221], ["Si", 0.0, 0.0, 0.221], ["Si", 0.1667, 0.3333, 0.221], ["Si", 0.3333, 0.6667, 0.221], ["Si", 0.3333, 0.1667, 0.221], ["Si", 0.5, 0.5, 0.221], ["Si", 0.6667, 0.8333, 0.221], ["Si", 0.5, 1.0, 0.221], ["Si", 0.6667, 0.3333, 0.221], ["Si", 0.8333, 0.6667, 0.221], ["Si", 0.8333, 0.1667, 0.221], ["C", 0.1667, 0.6667, 0.2349], ["C", 0.3333, 0.0, 0.2349], ["C", 0.1667, 0.1667, 0.2349], ["C", 0.3333, 0.5, 0.2349], ["C", 0.5, 0.8333, 0.2349], ["C", 0.5, 0.3333, 0.2349], ["C", 0.6667, 0.6667, 0.2349], ["C", 0.8333, 0.0, 0.2349], ["C", 0.6667, 0.1667, 0.2349], ["C", 0.8333, 0.5, 0.2349], ["C", 0.0, 0.8333, 0.2349], ["C", 0.0, 0.3333, 0.2349], ["H", 0.1667, 0.6667, 0.2584], ["H", 0.3333, 0.0, 0.2584], ["H", 0.1667, 0.1667, 0.2584], ["H", 0.3333, 0.5, 0.2584], ["H", 0.5, 0.8333, 0.2584], ["H", 0.5, 0.3333, 0.2584], ["H", 0.6667, 0.6667, 0.2584], ["H", 0.8333, 0.0, 0.2584], ["H", 0.6667, 0.1667, 0.2584], ["H", 0.8333, 0.5, 0.2584], ["H", 0.0, 0.8333, 0.2584], ["H", 0.0, 0.3333, 0.2584], ["O", 0.0238, 0.9965, 0.9638], ["O", 0.0019, 0.1232, 0.9133], ["Hf", 0.4246, 0.7991, 0.8778], ["O", 0.6105, 0.4712, 0.6931], ["O", 0.9034, 0.9498, 0.8593], ["O", 0.05, 0.7752, 0.8543], ["O", 0.5123, 0.0153, 0.9636], ["O", 0.6149, 0.8666, 0.904], ["Ta", 0.6597, 0.1732, 0.9425], ["O", 0.8256, 0.6951, 0.6373], ["O", 0.8548, 0.3747, 0.7629], ["O", 0.5571, 0.1884, 0.9069], ["O", 0.8588, 0.1222, 0.7465], ["Ta", 0.1774, 0.4442, 0.6677], ["O", 0.7546, 0.5373, 0.8048], ["O", 0.8641, 0.7452, 0.6931], ["O", 0.339, 0.8634, 0.8037], ["O", 0.3171, 0.1701, 0.9632], ["O", 0.0268, 0.9257, 0.75], ["O", 0.5251, 0.8045, 0.8428], ["O", 0.3255, 0.6566, 0.9667], ["O", 0.0621, 0.6394, 0.8046], ["O", 0.6739, 0.3289, 0.9638], ["Ta", 0.468, 0.353, 0.6666], ["Hf", 0.8122, 0.0254, 0.891], ["O", 0.3141, 0.3614, 0.6813], ["O", 0.6514, 0.0785, 0.7934], ["O", 0.2199, 0.6246, 0.8593], ["O", 0.6454, 0.8282, 0.9634], ["O", 0.6546, 0.0064, 0.6875], ["Ta", 0.2004, 0.455, 0.88], ["O", 0.5713, 0.3027, 0.8547], ["O", 0.7417, 0.1013, 0.8582], ["Hf", 0.4906, 0.6894, 0.9375], ["O", 0.3576, 0.8729, 0.6865], ["O", 0.3339, 0.1611, 0.6371], ["O", 0.8209, 0.6259, 0.7405], ["O", 0.8119, 0.1752, 0.6375], ["O", 0.9751, 0.9818, 0.6365], ["Hf", 0.2347, 0.6846, 0.7771], ["O", 0.9665, 0.1402, 0.799], ["O", 0.4773, 0.4875, 0.8171], ["O", 0.0976, 0.6895, 0.7469], ["O", 0.3074, 0.2827, 0.9055], ["Ta", 0.8533, 0.1432, 0.7051], ["O", 0.2736, 0.1169, 0.8483], ["Ta", 0.1731, 0.1806, 0.9359], ["O", 0.7868, 0.2753, 0.6966], ["Ta", 0.6293, 0.4854, 0.8363], ["O", 0.6651, 0.8414, 0.637], ["O", 0.855, 0.7955, 0.9077], ["O", 0.1606, 0.3071, 0.9645], ["O", 0.1883, 0.4827, 0.782], ["O", 0.6227, 0.7305, 0.6861], ["O", 0.5004, 0.4869, 0.6357], ["Hf", 0.5672, 0.8709, 0.8032], ["O", 0.8527, 0.6851, 0.9644], ["O", 0.3556, 0.667, 0.6362], ["O", 0.2721, 0.2691, 0.7867], ["O", 0.3446, 0.7632, 0.9205], ["Hf", 0.7505, 0.2772, 0.8714], ["O", 0.0977, 0.9661, 0.8076], ["O", 0.4933, 0.5308, 0.9617], ["O", 0.4368, 0.7087, 0.776], ["O", 0.1861, 0.0078, 0.9155], ["O", 0.053, 0.4941, 0.6412], ["Hf", 0.0301, 0.8039, 0.7207], ["O", 0.9842, 0.4021, 0.875], ["Hf", 0.3761, 0.4793, 0.779], ["O", 0.0411, 0.3117, 0.6939], ["O", 0.1604, 0.9591, 0.6931], ["Hf", 0.8956, 0.5615, 0.7727], ["Hf", 0.8456, 0.2338, 0.7918], ["O", 0.177, 0.332, 0.6351], ["Ta", 0.1558, 0.6301, 0.9381], ["O", 0.7277, 0.8188, 0.7398], ["Hf", 0.0026, 0.5557, 0.8462], ["Hf", 0.3588, 0.1292, 0.8884], ["Ta", 0.8717, 0.7671, 0.8686], ["Hf", 0.4786, 0.7917, 0.6699], ["O", 0.6762, 0.6584, 0.8572], ["O", 0.8205, 0.5349, 0.8644], ["O", 0.3101, 0.6075, 0.6894], ["Ta", 0.6636, 0.6405, 0.7199], ["O", 0.8104, 0.1651, 0.9647], ["O", 0.4905, 0.9924, 0.6379], ["O", 0.7904, 0.1959, 0.9101], ["O", 0.3561, 0.945, 0.8692], ["O", 0.149, 0.4672, 0.92], ["Hf", 0.2249, 0.9204, 0.8305], ["Ta", 0.8237, 0.8438, 0.6617], ["O", 0.8995, 0.0086, 0.6888], ["O", 0.0456, 0.6813, 0.9147], ["Hf", 0.009, 0.8246, 0.9383], ["O", 0.6422, 0.3275, 0.6378], ["O", 0.1795, 0.8536, 0.6367], ["Ta", 0.3011, 0.9865, 0.6663], ["O", 0.8576, 0.3586, 0.8266], ["O", 0.3988, 0.5866, 0.8918], ["O", 0.7382, 0.8509, 0.7983], ["O", 0.0149, 0.5077, 0.9663], ["Hf", 0.1481, 0.1685, 0.8191], ["O", 0.1744, 0.3172, 0.8519], ["Hf", 0.878, 0.9594, 0.7675], ["O", 0.5041, 0.5234, 0.7443], ["O", 0.4687, 0.1713, 0.6815], ["O", 0.1615, 0.807, 0.9647], ["Hf", 0.6589, 0.1773, 0.6636]]}, "definitions": "The barrier for holes is the channel's valence edge less the insulator's, and that for electrons is the insulator's conduction edge less the channel's. By our own rule, the glass's valence edge passes over one filled level for every 20 anions, which in oxides usually puts it 0.2 to 0.7 eV under the highest, and with nitrogen can put it further. Its conduction edge passes over up to as many empty levels that are spread over fewer than ten atoms.", "run_times": ["r²SCAN and HSE06 on the channel's crystal (8 atoms): 8 s on 16 vCPUs (Intel Xeon).", "melt, quench and vibrations of the glass with PET-MAD, 6 runs (96 atoms): 2,324 to 2,488 s each on 4 vCPUs (AMD EPYC).", "r²SCAN relaxation of the glass in the DFT code, 6 runs (96 atoms): 133 to 468 s each on 16 vCPUs (AMD EPYC, Intel Xeon).", "levels of the glass in the DFT code, once with HSE06 and twice with dielectric-dependent PBE0, 6 runs (96 atoms): 323 to 641 s each on 16 vCPUs (AMD EPYC, Intel Xeon).", "melt and quench of the insulator on the channel with PET-MAD, 10 runs (276 atoms): 741 to 1,582 s each on 16 vCPUs (AMD EPYC, Intel Xeon).", "r²SCAN relaxation of the stack in the DFT code, 10 runs (372 atoms): 220 to 579 s each on 16 vCPUs (AMD EPYC, Intel Xeon)."]}